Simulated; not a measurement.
{"material": "amorphous Zr₀.₇Y₀.₃O₁.₈₅ on GaN", "family": "amorphous insulators on GaN and silicon carbide", "design": {"channel": "GaN", "host": "Zr", "guest": "Y", "share": 0.3, "nitrogen": 0}, "what": "one periodic stack of amorphous Zr₀.₇Y₀.₃O₁.₈₅ and GaN(0001), with two interfaces", "formula": "Ga120Y12Zr28H18N120O83", "method": "Quenched from the melt with the learned potential PET-MAD, and partly relaxed in r²SCAN with the channel's inner planes held. The barriers use this stack's line-up, HSE06 edges for the channel, and dielectric-dependent PBE0 edges for the vibrating glass. The channel is two mirrored halves, whose backs are capped with hydrogen and face each other across a gap.", "check_against_measurements": {"summary": "Barriers for holes were compared with 18 photoemission values from three groups, mostly of simple oxides on GaN. A change of insulator within one group's values was 0.63 eV off, against 1.03 eV for predicting no change, but among the metal oxides alone it was hardly better than predicting no change. Barriers for electrons failed the same check (1.6 eV off, no better than no change), and oxynitrides, the interface's own dipole and the other properties are unchecked.", "properties": {"barrier for holes": {"bar": "missed, with an error in a change of 0.63 eV, where 0.5 was allowed and predicting no change gives 1.03", "least_change_taken_as_resolved": "0.65 eV"}}, "failed": {"barrier for electrons": "an error in a change of 1.63 eV, against a bar of 0.50 and 1.60 for predicting no change"}}, "known_limit": "Against 12 measured cases on GaN and SiC, ten of this method's conduction edges were within about 0.8 eV, as often high as low. MgO's was about 3 eV too low, and that of an oxide of Al and Ti 1.5 eV too high. So a change in the barrier for electrons between insulators was no better than predicting none.", "caveats": ["By our own rule, a cell is partly crystallised if its cations' strongest Bragg peak is over half a perfect crystal's. Glassy ones have 0.15 to 0.4 of it, and some lie between.", "The hybrid's gaps of these glasses can miss those of real films by about 2 eV either way. Silica's is 9.9 eV against a measured 8.9 (Afanas'ev and Stesmans, 2000), and MgO's barriers on GaN are 2.3 eV for holes and 0.1 for electrons, against a measured 1.2 and 2.8 (Supardan and colleagues, 2019)."], "against_photoemission": "This very pair wasn't compared. In the check's ZrO₂ on GaN, the insulator's conduction edge over the channel's valence edge is 0.32 eV below one group's measured value, and the barrier for holes is 0.75 eV above one group's measured value. This design may miss by another amount.", "quench_ps": 13.8, "partly_crystallised": false, "strongest_bragg_peak_of_the_cations": 0.272, "barriers_ev": {"electrons": 1.147, "holes": 1.476}, "r2scan_gap_at_one_k_point_ev": 2.236, "largest_force_left_ev_angstrom": 0.04, "structure_from_learned_potential": {"lattice_angstrom": [[9.567, 5.524, 0.0], [-9.567, 5.524, 0.0], [0.0, 0.0, 47.226]], "sites_fractional": [["Ga", 0.9988, 0.4979, 0.5941], ["Ga", 0.1653, 0.832, 0.5971], ["Ga", 0.0026, 0.0005, 0.5951], ["Ga", 0.1626, 0.3281, 0.5919], ["Ga", 0.332, 0.6695, 0.5916], ["Ga", 0.3325, 0.169, 0.5938], ["Ga", 0.4964, 0.4986, 0.5932], ["Ga", 0.6639, 0.8339, 0.5932], ["Ga", 0.4985, 0.0018, 0.5953], ["Ga", 0.665, 0.3351, 0.594], ["Ga", 0.8246, 0.6661, 0.5964], ["Ga", 0.8349, 0.1671, 0.5948], ["N", 0.1628, 0.6675, 0.5801], ["N", 0.3303, 0.9997, 0.5818], ["N", 0.1656, 0.1637, 0.5794], ["N", 0.3304, 0.4987, 0.5802], ["N", 0.5003, 0.838, 0.58], ["N", 0.4993, 0.334, 0.58], ["N", 0.6619, 0.6659, 0.5802], ["N", 0.8346, 0.9997, 0.5811], ["N", 0.6665, 0.1678, 0.5814], ["N", 0.8315, 0.5014, 0.5814], ["N", 0.9975, 0.8308, 0.5824], ["N", 0.9973, 0.3319, 0.5798], ["Ga", 0.1655, 0.6672, 0.5392], ["Ga", 0.3325, 0.9992, 0.5399], ["Ga", 0.1664, 0.1656, 0.5387], ["Ga", 0.3333, 0.4998, 0.5388], ["Ga", 0.5006, 0.8346, 0.5389], ["Ga", 0.5, 0.3333, 0.5389], ["Ga", 0.6667, 0.6666, 0.5391], ["Ga", 0.8341, 0.0003, 0.5395], ["Ga", 0.6667, 0.1666, 0.5397], ["Ga", 0.8332, 0.5006, 0.5398], ["Ga", 0.9999, 0.8327, 0.5404], ["Ga", 0.9992, 0.3332, 0.5389], ["N", 0.0, 0.5, 0.5256], ["N", 0.1667, 0.8333, 0.5256], ["N", 0.0, 0.0, 0.5256], ["N", 0.1667, 0.3333, 0.5256], ["N", 0.3333, 0.6667, 0.5256], ["N", 0.3333, 0.1667, 0.5256], ["N", 0.5, 0.5, 0.5256], ["N", 0.6667, 0.8333, 0.5256], ["N", 0.5, 0.0, 0.5256], ["N", 0.6667, 0.3333, 0.5256], ["N", 0.8333, 0.6667, 0.5256], ["N", 0.8333, 0.1667, 0.5256], ["Ga", 0.0, 0.5, 0.4841], ["Ga", 0.1667, 0.8333, 0.4841], ["Ga", 0.0, 0.0, 0.4841], ["Ga", 0.1667, 0.3333, 0.4841], ["Ga", 0.3333, 0.6667, 0.4841], ["Ga", 0.3333, 0.1667, 0.4841], ["Ga", 0.5, 0.5, 0.4841], ["Ga", 0.6667, 0.8333, 0.4841], ["Ga", 0.5, 0.0, 0.4841], ["Ga", 0.6667, 0.3333, 0.4841], ["Ga", 0.8333, 0.6667, 0.4841], ["Ga", 0.8333, 0.1667, 0.4841], ["N", 0.1667, 0.6667, 0.4706], ["N", 0.3333, 1.0, 0.4706], ["N", 0.1667, 0.1667, 0.4706], ["N", 0.3333, 0.5, 0.4706], ["N", 0.5, 0.8333, 0.4706], ["N", 0.5, 0.3333, 0.4706], ["N", 0.6667, 0.6667, 0.4706], ["N", 0.8333, 1.0, 0.4706], ["N", 0.6667, 0.1667, 0.4706], ["N", 0.8333, 0.5, 0.4706], ["N", 0.0, 0.8333, 0.4706], ["N", 1.0, 0.3333, 0.4706], ["Ga", 0.1667, 0.6667, 0.4291], ["Ga", 0.3333, 1.0, 0.4291], ["Ga", 0.1667, 0.1667, 0.4291], ["Ga", 0.3333, 0.5, 0.4291], ["Ga", 0.5, 0.8333, 0.4291], ["Ga", 0.5, 0.3333, 0.4291], ["Ga", 0.6667, 0.6667, 0.4291], ["Ga", 0.8333, 1.0, 0.4291], ["Ga", 0.6667, 0.1667, 0.4291], ["Ga", 0.8333, 0.5, 0.4291], ["Ga", 0.0, 0.8333, 0.4291], ["Ga", 1.0, 0.3333, 0.4291], ["N", 0.0, 0.5, 0.4156], ["N", 0.1667, 0.8333, 0.4156], ["N", 0.0, 0.0, 0.4156], ["N", 0.1667, 0.3333, 0.4156], ["N", 0.3333, 0.6667, 0.4156], ["N", 0.3333, 0.1667, 0.4156], ["N", 0.5, 0.5, 0.4156], ["N", 0.6667, 0.8333, 0.4156], ["N", 0.5, 0.0, 0.4156], ["N", 0.6667, 0.3333, 0.4156], ["N", 0.8333, 0.6667, 0.4156], ["N", 0.8333, 0.1667, 0.4156], ["Ga", 0.0, 0.5, 0.3741], ["Ga", 0.1667, 0.8333, 0.3741], ["Ga", 0.0, 0.0, 0.3741], ["Ga", 0.1667, 0.3333, 0.3741], ["Ga", 0.3333, 0.6667, 0.3741], ["Ga", 0.3333, 0.1667, 0.3741], ["Ga", 0.5, 0.5, 0.3741], ["Ga", 0.6667, 0.8333, 0.3741], ["Ga", 0.5, 0.0, 0.3741], ["Ga", 0.6667, 0.3333, 0.3741], ["Ga", 0.8333, 0.6667, 0.3741], ["Ga", 0.8333, 0.1667, 0.3741], ["N", 0.1667, 0.6667, 0.3606], ["N", 0.3333, 1.0, 0.3606], ["N", 0.1667, 0.1667, 0.3606], ["N", 0.3333, 0.5, 0.3606], ["N", 0.5, 0.8333, 0.3606], ["N", 0.5, 0.3333, 0.3606], ["N", 0.6667, 0.6667, 0.3606], ["N", 0.8333, 1.0, 0.3606], ["N", 0.6667, 0.1667, 0.3606], ["N", 0.8333, 0.5, 0.3606], ["N", 0.0, 0.8333, 0.3606], ["N", 1.0, 0.3333, 0.3606], ["H", 0.3333, 1.0, 0.339], ["H", 0.1667, 0.1667, 0.339], ["H", 0.3333, 0.5, 0.339], ["H", 0.5, 0.8333, 0.339], ["H", 0.6667, 0.6667, 0.339], ["H", 0.6667, 0.1667, 0.339], ["H", 0.8333, 0.5, 0.339], ["H", 0.0, 0.8333, 0.339], ["H", 1.0, 0.3333, 0.339], ["Ga", 0.0036, 0.5029, 0.9994], ["Ga", 0.1724, 0.8368, 0.0007], ["Ga", 0.0019, 0.0049, 1.0], ["Ga", 0.1693, 0.3347, 0.9992], ["Ga", 0.3364, 0.6687, 0.0011], ["Ga", 0.3355, 0.1671, 0.9999], ["Ga", 0.5107, 0.5037, 0.9997], ["Ga", 0.6708, 0.8316, 0.9976], ["Ga", 0.5085, 0.0043, 0.0017], ["Ga", 0.669, 0.334, 0.0025], ["Ga", 0.8424, 0.6702, 0.0025], ["Ga", 0.8359, 0.1696, 0.9993], ["N", 0.1684, 0.6681, 0.0138], ["N", 0.3394, 0.0038, 0.014], ["N", 0.1689, 0.1698, 0.0135], ["N", 0.3386, 0.5007, 0.0122], ["N", 0.5057, 0.8327, 0.0134], ["N", 0.501, 0.3338, 0.0139], ["N", 0.6722, 0.6686, 0.0141], ["N", 0.8333, 0.001, 0.0124], ["N", 0.6732, 0.1686, 0.0149], ["N", 0.8386, 0.5012, 0.0146], ["N", 0.0081, 0.8419, 0.0139], ["N", 0.0043, 0.3356, 0.013], ["Ga", 0.1664, 0.6666, 0.0551], ["Ga", 0.3342, 0.0009, 0.0551], ["Ga", 0.1669, 0.1672, 0.0548], ["Ga", 0.334, 0.4996, 0.0544], ["Ga", 0.5014, 0.8331, 0.0548], ["Ga", 0.4997, 0.3333, 0.055], ["Ga", 0.6669, 0.6671, 0.055], ["Ga", 0.8328, 0.9998, 0.0543], ["Ga", 0.668, 0.1667, 0.0556], ["Ga", 0.8345, 0.5001, 0.0554], ["Ga", 0.0016, 0.8352, 0.0552], ["Ga", 0.0005, 0.3336, 0.0545], ["N", 0.0, 0.5, 0.0685], ["N", 0.1667, 0.8333, 0.0685], ["N", 0.0, 0.0, 0.0685], ["N", 0.1667, 0.3333, 0.0685], ["N", 0.3333, 0.6667, 0.0685], ["N", 0.3333, 0.1667, 0.0685], ["N", 0.5, 0.5, 0.0685], ["N", 0.6667, 0.8333, 0.0685], ["N", 0.5, 0.0, 0.0685], ["N", 0.6667, 0.3333, 0.0685], ["N", 0.8333, 0.6667, 0.0685], ["N", 0.8333, 0.1667, 0.0685], ["Ga", 0.0, 0.5, 0.11], ["Ga", 0.1667, 0.8333, 0.11], ["Ga", 0.0, 0.0, 0.11], ["Ga", 0.1667, 0.3333, 0.11], ["Ga", 0.3333, 0.6667, 0.11], ["Ga", 0.3333, 0.1667, 0.11], ["Ga", 0.5, 0.5, 0.11], ["Ga", 0.6667, 0.8333, 0.11], ["Ga", 0.5, 0.0, 0.11], ["Ga", 0.6667, 0.3333, 0.11], ["Ga", 0.8333, 0.6667, 0.11], ["Ga", 0.8333, 0.1667, 0.11], ["N", 0.1667, 0.6667, 0.1235], ["N", 0.3333, 1.0, 0.1235], ["N", 0.1667, 0.1667, 0.1235], ["N", 0.3333, 0.5, 0.1235], ["N", 0.5, 0.8333, 0.1235], ["N", 0.5, 0.3333, 0.1235], ["N", 0.6667, 0.6667, 0.1235], ["N", 0.8333, 1.0, 0.1235], ["N", 0.6667, 0.1667, 0.1235], ["N", 0.8333, 0.5, 0.1235], ["N", 0.0, 0.8333, 0.1235], ["N", 1.0, 0.3333, 0.1235], ["Ga", 0.1667, 0.6667, 0.165], ["Ga", 0.3333, 1.0, 0.165], ["Ga", 0.1667, 0.1667, 0.165], ["Ga", 0.3333, 0.5, 0.165], ["Ga", 0.5, 0.8333, 0.165], ["Ga", 0.5, 0.3333, 0.165], ["Ga", 0.6667, 0.6667, 0.165], ["Ga", 0.8333, 1.0, 0.165], ["Ga", 0.6667, 0.1667, 0.165], ["Ga", 0.8333, 0.5, 0.165], ["Ga", 0.0, 0.8333, 0.165], ["Ga", 1.0, 0.3333, 0.165], ["N", 0.0, 0.5, 0.1785], ["N", 0.1667, 0.8333, 0.1785], ["N", 0.0, 0.0, 0.1785], ["N", 0.1667, 0.3333, 0.1785], ["N", 0.3333, 0.6667, 0.1785], ["N", 0.3333, 0.1667, 0.1785], ["N", 0.5, 0.5, 0.1785], ["N", 0.6667, 0.8333, 0.1785], ["N", 0.5, 0.0, 0.1785], ["N", 0.6667, 0.3333, 0.1785], ["N", 0.8333, 0.6667, 0.1785], ["N", 0.8333, 0.1667, 0.1785], ["Ga", 0.0, 0.5, 0.22], ["Ga", 0.1667, 0.8333, 0.22], ["Ga", 0.0, 0.0, 0.22], ["Ga", 0.1667, 0.3333, 0.22], ["Ga", 0.3333, 0.6667, 0.22], ["Ga", 0.3333, 0.1667, 0.22], ["Ga", 0.5, 0.5, 0.22], ["Ga", 0.6667, 0.8333, 0.22], ["Ga", 0.5, 0.0, 0.22], ["Ga", 0.6667, 0.3333, 0.22], ["Ga", 0.8333, 0.6667, 0.22], ["Ga", 0.8333, 0.1667, 0.22], ["N", 0.1667, 0.6667, 0.2335], ["N", 0.3333, 1.0, 0.2335], ["N", 0.1667, 0.1667, 0.2335], ["N", 0.3333, 0.5, 0.2335], ["N", 0.5, 0.8333, 0.2335], ["N", 0.5, 0.3333, 0.2335], ["N", 0.6667, 0.6667, 0.2335], ["N", 0.8333, 1.0, 0.2335], ["N", 0.6667, 0.1667, 0.2335], ["N", 0.8333, 0.5, 0.2335], ["N", 0.0, 0.8333, 0.2335], ["N", 1.0, 0.3333, 0.2335], ["H", 0.3333, 1.0, 0.2551], ["H", 0.1667, 0.1667, 0.2551], ["H", 0.3333, 0.5, 0.2551], ["H", 0.5, 0.8333, 0.2551], ["H", 0.6667, 0.6667, 0.2551], ["H", 0.6667, 0.1667, 0.2551], ["H", 0.8333, 0.5, 0.2551], ["H", 0.0, 0.8333, 0.2551], ["H", 1.0, 0.3333, 0.2551], ["O", 0.8737, 0.5392, 0.6956], ["O", 0.0037, 0.492, 0.6329], ["O", 0.9132, 0.8328, 0.9116], ["O", 0.5693, 0.5003, 0.6888], ["O", 0.6783, 0.3197, 0.9646], ["O", 0.1394, 0.0623, 0.7975], ["Y", 0.971, 0.6422, 0.6553], ["O", 0.506, 0.9785, 0.8568], ["O", 0.6862, 0.8021, 0.9594], ["O", 0.1742, 0.3408, 0.9581], ["Y", 0.802, 0.2358, 0.7633], ["O", 0.7908, 0.5022, 0.9174], ["Zr", 0.1385, 0.9147, 0.8278], ["O", 0.2258, 0.5447, 0.7345], ["O", 0.3177, 0.6748, 0.9618], ["Zr", 0.0302, 0.5212, 0.7196], ["Y", 0.6724, 0.1659, 0.6582], ["O", 0.4988, 0.4936, 0.6334], ["Y", 0.136, 0.9721, 0.9339], ["Zr", 0.0179, 0.1601, 0.7318], ["Zr", 0.8373, 0.8116, 0.8727], ["O", 0.4079, 0.9556, 0.7025], ["O", 0.2849, 0.0445, 0.8589], ["O", 0.6716, 0.8512, 0.8665], ["O", 0.82, 0.3907, 0.8603], ["O", 0.8277, 0.1544, 0.6339], ["O", 0.9922, 0.7514, 0.805], ["O", 0.8796, 0.0882, 0.8981], ["O", 0.7706, 0.7953, 0.6854], ["Zr", 0.5985, 0.8913, 0.8279], ["O", 0.5467, 0.3043, 0.8553], ["O", 0.0092, 0.4912, 0.9597], ["O", 0.3362, 0.203, 0.6326], ["O", 0.7717, 0.014, 0.7376], ["O", 0.9613, 0.3075, 0.7256], ["O", 0.0553, 0.2476, 0.839], ["Zr", 0.7335, 0.6775, 0.9391], ["O", 0.333, 0.1821, 0.685], ["Y", 0.3803, 0.5009, 0.7156], ["Zr", 0.5704, 0.9324, 0.7236], ["O", 0.3148, 0.1727, 0.961], ["O", 0.9746, 0.9534, 0.7421], ["O", 0.6132, 0.0596, 0.8033], ["Y", 0.1969, 0.4984, 0.6543], ["O", 0.022, 0.0213, 0.6345], ["Zr", 0.597, 0.6647, 0.6597], ["O", 0.6046, 0.2757, 0.6918], ["O", 0.1988, 0.1852, 0.9097], ["O", 0.859, 0.1902, 0.9594], ["Zr", 0.3158, 0.8722, 0.8768], ["Zr", 0.9714, 0.0833, 0.8113], ["O", 0.4846, 0.343, 0.9052], ["Y", 0.9753, 0.5642, 0.829], ["Zr", 0.2313, 0.4558, 0.8289], ["Zr", 0.7068, 0.4686, 0.7221], ["O", 0.2195, 0.2668, 0.7427], ["O", 0.8686, 0.6789, 0.9645], ["Y", 0.2564, 0.6754, 0.77], ["O", 0.3125, 0.3834, 0.7993], ["Y", 0.3472, 0.8313, 0.6603], ["O", 0.1998, 0.856, 0.9618], ["O", 0.2613, 0.8804, 0.796], ["Zr", 0.943, 0.2978, 0.8706], ["Zr", 0.1725, 0.1853, 0.6594], ["O", 0.3459, 0.4181, 0.861], ["Zr", 0.995, 0.1727, 0.9344], ["Zr", 0.3388, 0.2538, 0.7742], ["Zr", 0.3479, 0.2447, 0.874], ["Zr", 0.4428, 0.0255, 0.7786], ["Zr", 0.4288, 0.1402, 0.7157], ["O", 0.5645, 0.7428, 0.7289], ["O", 0.4303, 0.6557, 0.6784], ["O", 0.3334, 0.6773, 0.6298], ["O", 0.803, 0.6591, 0.6351], ["O", 0.7698, 0.651, 0.7419], ["O", 0.5346, 0.5014, 0.9598], ["O", 0.0933, 0.6863, 0.7466], ["O", 0.6647, 0.9996, 0.6846], ["O", 0.4951, 0.009, 0.6348], ["O", 0.0119, 0.1036, 0.6899], ["Y", 0.0759, 0.8565, 0.7636], ["O", 0.9899, 0.9515, 0.8472], ["O", 0.5211, 0.9956, 0.9634], ["O", 0.1403, 0.6235, 0.6835], ["O", 0.1426, 0.5393, 0.8045], ["O", 0.5823, 0.1198, 0.7436], ["O", 0.8033, 0.3531, 0.8049], ["O", 0.4742, 0.2027, 0.7997], ["O", 0.0114, 0.3561, 0.9128], ["O", 0.644, 0.3256, 0.6339], ["O", 0.6473, 0.6295, 0.8955], ["O", 0.763, 0.1313, 0.8504], ["Zr", 0.5024, 0.3375, 0.6584], ["O", 0.7201, 0.2116, 0.9053], ["Zr", 0.3704, 0.8616, 0.941], ["O", 0.312, 0.9687, 0.9117], ["Zr", 0.1818, 0.5301, 0.9325], ["O", 0.4256, 0.6906, 0.8361], ["O", 0.8294, 0.4271, 0.7453], ["O", 0.3381, 0.5026, 0.9174], ["O", 0.167, 0.8199, 0.6367], ["O", 0.2449, 0.3679, 0.6824], ["Zr", 0.6931, 0.4652, 0.8811], ["Y", 0.4612, 0.6418, 0.8825], ["Y", 0.8367, 0.9881, 0.6587], ["O", 0.8223, 0.6362, 0.8569], ["O", 0.0975, 0.4809, 0.8582], ["O", 0.4933, 0.8609, 0.9054], ["O", 0.7723, 0.9207, 0.8111], ["O", 0.2356, 0.6915, 0.9065], ["O", 0.9635, 0.1805, 0.7773], ["Zr", 0.8182, 0.3543, 0.938], ["O", 0.4569, 0.8585, 0.7633], ["O", 0.6628, 0.8262, 0.6326], ["Zr", 0.7731, 0.8186, 0.7272], ["O", 0.3032, 0.0576, 0.752], ["Zr", 0.6531, 0.2308, 0.8299], ["Zr", 0.6708, 0.0278, 0.8894], ["Zr", 0.3658, 0.3472, 0.9381], ["O", 0.1462, 0.7654, 0.8528], ["O", 0.1508, 0.3109, 0.6307], ["O", 0.0087, 0.0336, 0.9603], ["O", 0.4946, 0.3403, 0.7419]]}, "structure_after_r2scan": {"lattice_angstrom": [[9.567, 5.524, 0.0], [-9.567, 5.524, 0.0], [0.0, 0.0, 47.226]], "sites_fractional": [["Ga", 0.9972, 0.4977, 0.5939], ["Ga", 0.1639, 0.8313, 0.5967], ["Ga", 0.0012, 0.9999, 0.5949], ["Ga", 0.1618, 0.3283, 0.5919], ["Ga", 0.3305, 0.6685, 0.5918], ["Ga", 0.3308, 0.1686, 0.5938], ["Ga", 0.4959, 0.4986, 0.5932], ["Ga", 0.6619, 0.8318, 0.5931], ["Ga", 0.4967, 0.0008, 0.5949], ["Ga", 0.6638, 0.3341, 0.594], ["Ga", 0.8242, 0.6657, 0.5958], ["Ga", 0.8329, 0.1661, 0.5949], ["N", 0.162, 0.6668, 0.58], ["N", 0.3291, 0.9996, 0.5817], ["N", 0.1644, 0.1637, 0.5795], ["N", 0.3299, 0.4984, 0.5802], ["N", 0.4987, 0.8368, 0.58], ["N", 0.4982, 0.3336, 0.5801], ["N", 0.6609, 0.6651, 0.58], ["N", 0.8327, 0.9987, 0.5812], ["N", 0.6652, 0.167, 0.5813], ["N", 0.83, 0.5004, 0.5812], ["N", 0.9969, 0.8311, 0.582], ["N", 0.9959, 0.3311, 0.58], ["Ga", 0.1655, 0.6671, 0.5392], ["Ga", 0.3323, 0.9993, 0.5399], ["Ga", 0.1663, 0.1657, 0.5387], ["Ga", 0.3332, 0.4998, 0.5389], ["Ga", 0.5003, 0.8345, 0.539], ["Ga", 0.4999, 0.3333, 0.539], ["Ga", 0.6665, 0.6665, 0.5391], ["Ga", 0.8339, 0.0002, 0.5396], ["Ga", 0.6666, 0.1666, 0.5397], ["Ga", 0.833, 0.5005, 0.5397], ["Ga", 0.9999, 0.8329, 0.5403], ["Ga", 0.999, 0.3331, 0.539], ["N", 0.0, 0.5, 0.5256], ["N", 0.1667, 0.8333, 0.5256], ["N", 0.0, 0.0, 0.5256], ["N", 0.1667, 0.3333, 0.5256], ["N", 0.3333, 0.6667, 0.5256], ["N", 0.3333, 0.1667, 0.5256], ["N", 0.5, 0.5, 0.5256], ["N", 0.6667, 0.8333, 0.5256], ["N", 0.5, 0.0, 0.5256], ["N", 0.6667, 0.3333, 0.5256], ["N", 0.8333, 0.6667, 0.5256], ["N", 0.8333, 0.1667, 0.5256], ["Ga", 0.0, 0.5, 0.4841], ["Ga", 0.1667, 0.8333, 0.4841], ["Ga", 0.0, 0.0, 0.4841], ["Ga", 0.1667, 0.3333, 0.4841], ["Ga", 0.3333, 0.6667, 0.4841], ["Ga", 0.3333, 0.1667, 0.4841], ["Ga", 0.5, 0.5, 0.4841], ["Ga", 0.6667, 0.8333, 0.4841], ["Ga", 0.5, 0.0, 0.4841], ["Ga", 0.6667, 0.3333, 0.4841], ["Ga", 0.8333, 0.6667, 0.4841], ["Ga", 0.8333, 0.1667, 0.4841], ["N", 0.1667, 0.6667, 0.4706], ["N", 0.3333, 1.0, 0.4706], ["N", 0.1667, 0.1667, 0.4706], ["N", 0.3333, 0.5, 0.4706], ["N", 0.5, 0.8333, 0.4706], ["N", 0.5, 0.3333, 0.4706], ["N", 0.6667, 0.6667, 0.4706], ["N", 0.8333, 1.0, 0.4706], ["N", 0.6667, 0.1667, 0.4706], ["N", 0.8333, 0.5, 0.4706], ["N", 0.0, 0.8333, 0.4706], ["N", 1.0, 0.3333, 0.4706], ["Ga", 0.1667, 0.6667, 0.4291], ["Ga", 0.3333, 1.0, 0.4291], ["Ga", 0.1667, 0.1667, 0.4291], ["Ga", 0.3333, 0.5, 0.4291], ["Ga", 0.5, 0.8333, 0.4291], ["Ga", 0.5, 0.3333, 0.4291], ["Ga", 0.6667, 0.6667, 0.4291], ["Ga", 0.8333, 1.0, 0.4291], ["Ga", 0.6667, 0.1667, 0.4291], ["Ga", 0.8333, 0.5, 0.4291], ["Ga", 0.0, 0.8333, 0.4291], ["Ga", 1.0, 0.3333, 0.4291], ["N", 0.0, 0.5, 0.4156], ["N", 0.1667, 0.8333, 0.4156], ["N", 0.0, 0.0, 0.4156], ["N", 0.1667, 0.3333, 0.4156], ["N", 0.3333, 0.6667, 0.4156], ["N", 0.3333, 0.1667, 0.4156], ["N", 0.5, 0.5, 0.4156], ["N", 0.6667, 0.8333, 0.4156], ["N", 0.5, 0.0, 0.4156], ["N", 0.6667, 0.3333, 0.4156], ["N", 0.8333, 0.6667, 0.4156], ["N", 0.8333, 0.1667, 0.4156], ["Ga", 0.0, 0.5, 0.3741], ["Ga", 0.1667, 0.8333, 0.3741], ["Ga", 0.0, 0.0, 0.3741], ["Ga", 0.1667, 0.3333, 0.3741], ["Ga", 0.3333, 0.6667, 0.3741], ["Ga", 0.3333, 0.1667, 0.3741], ["Ga", 0.5, 0.5, 0.3741], ["Ga", 0.6667, 0.8333, 0.3741], ["Ga", 0.5, 0.0, 0.3741], ["Ga", 0.6667, 0.3333, 0.3741], ["Ga", 0.8333, 0.6667, 0.3741], ["Ga", 0.8333, 0.1667, 0.3741], ["N", 0.1667, 0.6667, 0.3606], ["N", 0.3333, 1.0, 0.3606], ["N", 0.1667, 0.1667, 0.3606], ["N", 0.3333, 0.5, 0.3606], ["N", 0.5, 0.8333, 0.3606], ["N", 0.5, 0.3333, 0.3606], ["N", 0.6667, 0.6667, 0.3606], ["N", 0.8333, 1.0, 0.3606], ["N", 0.6667, 0.1667, 0.3606], ["N", 0.8333, 0.5, 0.3606], ["N", 0.0, 0.8333, 0.3606], ["N", 1.0, 0.3333, 0.3606], ["H", 0.3333, 1.0, 0.339], ["H", 0.1667, 0.1667, 0.339], ["H", 0.3333, 0.5, 0.339], ["H", 0.5, 0.8333, 0.339], ["H", 0.6667, 0.6667, 0.339], ["H", 0.6667, 0.1667, 0.339], ["H", 0.8333, 0.5, 0.339], ["H", 0.0, 0.8333, 0.339], ["H", 1.0, 0.3333, 0.339], ["Ga", 0.0017, 0.5013, 0.9992], ["Ga", 0.1713, 0.8357, 0.0007], ["Ga", 0.0008, 0.0039, 0.9999], ["Ga", 0.1675, 0.3333, 0.9991], ["Ga", 0.3347, 0.6673, 0.0009], ["Ga", 0.3339, 0.1658, 0.9998], ["Ga", 0.5089, 0.502, 0.9996], ["Ga", 0.6693, 0.8303, 0.9975], ["Ga", 0.507, 0.003, 0.0014], ["Ga", 0.6675, 0.3324, 0.0022], ["Ga", 0.8411, 0.669, 0.0021], ["Ga", 0.8348, 0.168, 0.9992], ["N", 0.167, 0.6666, 0.0137], ["N", 0.3386, 0.0029, 0.0139], ["N", 0.1677, 0.1688, 0.0135], ["N", 0.3373, 0.4997, 0.0121], ["N", 0.5042, 0.8313, 0.0132], ["N", 0.4999, 0.3328, 0.0138], ["N", 0.6711, 0.6672, 0.0139], ["N", 0.8321, 0.9996, 0.0124], ["N", 0.6721, 0.1672, 0.0147], ["N", 0.8373, 0.5001, 0.0143], ["N", 0.0067, 0.8407, 0.0137], ["N", 0.0029, 0.3345, 0.013], ["Ga", 0.1661, 0.6664, 0.055], ["Ga", 0.3342, 0.0008, 0.055], ["Ga", 0.1667, 0.1671, 0.0548], ["Ga", 0.3338, 0.4995, 0.0544], ["Ga", 0.5012, 0.833, 0.0547], ["Ga", 0.4995, 0.3332, 0.055], ["Ga", 0.6668, 0.667, 0.0549], ["Ga", 0.8326, 0.9997, 0.0543], ["Ga", 0.6678, 0.1665, 0.0554], ["Ga", 0.8344, 0.5, 0.0553], ["Ga", 0.0013, 0.835, 0.0551], ["Ga", 0.0003, 0.3335, 0.0545], ["N", 0.0, 0.5, 0.0685], ["N", 0.1667, 0.8333, 0.0685], ["N", 0.0, 0.0, 0.0685], ["N", 0.1667, 0.3333, 0.0685], ["N", 0.3333, 0.6667, 0.0685], ["N", 0.3333, 0.1667, 0.0685], ["N", 0.5, 0.5, 0.0685], ["N", 0.6667, 0.8333, 0.0685], ["N", 0.5, 0.0, 0.0685], ["N", 0.6667, 0.3333, 0.0685], ["N", 0.8333, 0.6667, 0.0685], ["N", 0.8333, 0.1667, 0.0685], ["Ga", 0.0, 0.5, 0.11], ["Ga", 0.1667, 0.8333, 0.11], ["Ga", 0.0, 0.0, 0.11], ["Ga", 0.1667, 0.3333, 0.11], ["Ga", 0.3333, 0.6667, 0.11], ["Ga", 0.3333, 0.1667, 0.11], ["Ga", 0.5, 0.5, 0.11], ["Ga", 0.6667, 0.8333, 0.11], ["Ga", 0.5, 0.0, 0.11], ["Ga", 0.6667, 0.3333, 0.11], ["Ga", 0.8333, 0.6667, 0.11], ["Ga", 0.8333, 0.1667, 0.11], ["N", 0.1667, 0.6667, 0.1235], ["N", 0.3333, 1.0, 0.1235], ["N", 0.1667, 0.1667, 0.1235], ["N", 0.3333, 0.5, 0.1235], ["N", 0.5, 0.8333, 0.1235], ["N", 0.5, 0.3333, 0.1235], ["N", 0.6667, 0.6667, 0.1235], ["N", 0.8333, 1.0, 0.1235], ["N", 0.6667, 0.1667, 0.1235], ["N", 0.8333, 0.5, 0.1235], ["N", 0.0, 0.8333, 0.1235], ["N", 1.0, 0.3333, 0.1235], ["Ga", 0.1667, 0.6667, 0.165], ["Ga", 0.3333, 1.0, 0.165], ["Ga", 0.1667, 0.1667, 0.165], ["Ga", 0.3333, 0.5, 0.165], ["Ga", 0.5, 0.8333, 0.165], ["Ga", 0.5, 0.3333, 0.165], ["Ga", 0.6667, 0.6667, 0.165], ["Ga", 0.8333, 1.0, 0.165], ["Ga", 0.6667, 0.1667, 0.165], ["Ga", 0.8333, 0.5, 0.165], ["Ga", 0.0, 0.8333, 0.165], ["Ga", 1.0, 0.3333, 0.165], ["N", 0.0, 0.5, 0.1785], ["N", 0.1667, 0.8333, 0.1785], ["N", 0.0, 0.0, 0.1785], ["N", 0.1667, 0.3333, 0.1785], ["N", 0.3333, 0.6667, 0.1785], ["N", 0.3333, 0.1667, 0.1785], ["N", 0.5, 0.5, 0.1785], ["N", 0.6667, 0.8333, 0.1785], ["N", 0.5, 0.0, 0.1785], ["N", 0.6667, 0.3333, 0.1785], ["N", 0.8333, 0.6667, 0.1785], ["N", 0.8333, 0.1667, 0.1785], ["Ga", 0.0, 0.5, 0.22], ["Ga", 0.1667, 0.8333, 0.22], ["Ga", 0.0, 0.0, 0.22], ["Ga", 0.1667, 0.3333, 0.22], ["Ga", 0.3333, 0.6667, 0.22], ["Ga", 0.3333, 0.1667, 0.22], ["Ga", 0.5, 0.5, 0.22], ["Ga", 0.6667, 0.8333, 0.22], ["Ga", 0.5, 0.0, 0.22], ["Ga", 0.6667, 0.3333, 0.22], ["Ga", 0.8333, 0.6667, 0.22], ["Ga", 0.8333, 0.1667, 0.22], ["N", 0.1667, 0.6667, 0.2335], ["N", 0.3333, 1.0, 0.2335], ["N", 0.1667, 0.1667, 0.2335], ["N", 0.3333, 0.5, 0.2335], ["N", 0.5, 0.8333, 0.2335], ["N", 0.5, 0.3333, 0.2335], ["N", 0.6667, 0.6667, 0.2335], ["N", 0.8333, 1.0, 0.2335], ["N", 0.6667, 0.1667, 0.2335], ["N", 0.8333, 0.5, 0.2335], ["N", 0.0, 0.8333, 0.2335], ["N", 1.0, 0.3333, 0.2335], ["H", 0.3333, 1.0, 0.2551], ["H", 0.1667, 0.1667, 0.2551], ["H", 0.3333, 0.5, 0.2551], ["H", 0.5, 0.8333, 0.2551], ["H", 0.6667, 0.6667, 0.2551], ["H", 0.6667, 0.1667, 0.2551], ["H", 0.8333, 0.5, 0.2551], ["H", 0.0, 0.8333, 0.2551], ["H", 1.0, 0.3333, 0.2551], ["O", 0.8637, 0.5356, 0.6952], ["O", 1.0, 0.4928, 0.6327], ["O", 0.907, 0.828, 0.9116], ["O", 0.5588, 0.4959, 0.6886], ["O", 0.6729, 0.3169, 0.9644], ["O", 0.1282, 0.0571, 0.7972], ["Y", 0.9664, 0.6426, 0.6555], ["O", 0.4949, 0.9682, 0.8571], ["O", 0.681, 0.7992, 0.9592], ["O", 0.1699, 0.3378, 0.9581], ["Y", 0.7924, 0.2307, 0.7625], ["O", 0.7843, 0.4948, 0.9169], ["Zr", 0.1275, 0.9092, 0.8277], ["O", 0.2138, 0.5396, 0.7349], ["O", 0.3129, 0.6705, 0.9616], ["Zr", 0.0203, 0.5184, 0.7196], ["Y", 0.6653, 0.1602, 0.6585], ["O", 0.4959, 0.4924, 0.6334], ["Y", 0.1277, 0.964, 0.9339], ["Zr", 0.0097, 0.1574, 0.7311], ["Zr", 0.8285, 0.8065, 0.873], ["O", 0.3987, 0.9546, 0.7019], ["O", 0.2744, 0.0386, 0.8587], ["O", 0.6615, 0.8439, 0.8661], ["O", 0.8075, 0.3842, 0.8595], ["O", 0.8213, 0.1503, 0.634], ["O", 0.9809, 0.7458, 0.8049], ["O", 0.8699, 0.0782, 0.8983], ["O", 0.7598, 0.7899, 0.6854], ["Zr", 0.5868, 0.8843, 0.8278], ["O", 0.5358, 0.2999, 0.8551], ["O", 0.003, 0.4871, 0.9595], ["O", 0.3317, 0.201, 0.6325], ["O", 0.7609, 0.012, 0.7364], ["O", 0.9509, 0.3026, 0.7245], ["O", 0.0406, 0.2426, 0.8386], ["Zr", 0.7272, 0.6736, 0.9391], ["O", 0.3267, 0.1832, 0.6849], ["Y", 0.367, 0.4924, 0.7162], ["Zr", 0.5589, 0.9275, 0.7233], ["O", 0.3114, 0.1702, 0.9611], ["O", 0.9644, 0.9505, 0.7415], ["O", 0.5974, 0.0512, 0.8037], ["Y", 0.1878, 0.4963, 0.6549], ["O", 0.0168, 0.0204, 0.6342], ["Zr", 0.5829, 0.661, 0.6605], ["O", 0.5963, 0.272, 0.6916], ["O", 0.1905, 0.1797, 0.9101], ["O", 0.8546, 0.1858, 0.9593], ["Zr", 0.3044, 0.8643, 0.8768], ["Zr", 0.9606, 0.079, 0.811], ["O", 0.4759, 0.3386, 0.905], ["Y", 0.9641, 0.5596, 0.8289], ["Zr", 0.2191, 0.4509, 0.829], ["Zr", 0.698, 0.4666, 0.7219], ["O", 0.2108, 0.2639, 0.7424], ["O", 0.865, 0.677, 0.964], ["Y", 0.2439, 0.6708, 0.7702], ["O", 0.2973, 0.3771, 0.799], ["Y", 0.3422, 0.8296, 0.6602], ["O", 0.1956, 0.8527, 0.9619], ["O", 0.2491, 0.8765, 0.7955], ["Zr", 0.9304, 0.2926, 0.8705], ["Zr", 0.1659, 0.1838, 0.6594], ["O", 0.3341, 0.4109, 0.8609], ["Zr", 0.9889, 0.1661, 0.9339], ["Zr", 0.3288, 0.2499, 0.7742], ["Zr", 0.3382, 0.2387, 0.8739], ["Zr", 0.4315, 0.0208, 0.7783], ["Zr", 0.4201, 0.1383, 0.7156], ["O", 0.5541, 0.7392, 0.7289], ["O", 0.4159, 0.6485, 0.6791], ["O", 0.3303, 0.6733, 0.6301], ["O", 0.8035, 0.6587, 0.6343], ["O", 0.7625, 0.6491, 0.7415], ["O", 0.5291, 0.4982, 0.9596], ["O", 0.084, 0.6845, 0.7461], ["O", 0.6489, 0.9866, 0.6836], ["O", 0.4907, 0.0054, 0.6342], ["O", 0.0023, 0.0968, 0.6895], ["Y", 0.0633, 0.8523, 0.7636], ["O", 0.977, 0.9439, 0.8464], ["O", 0.5168, 0.9928, 0.963], ["O", 0.1321, 0.6227, 0.6837], ["O", 0.1299, 0.5345, 0.8047], ["O", 0.5717, 0.1156, 0.7434], ["O", 0.7914, 0.3454, 0.8042], ["O", 0.4655, 0.2002, 0.7991], ["O", 0.0055, 0.3498, 0.9126], ["O", 0.639, 0.3206, 0.6337], ["O", 0.6407, 0.6261, 0.8958], ["O", 0.7507, 0.1243, 0.8502], ["Zr", 0.4985, 0.335, 0.658], ["O", 0.7178, 0.2085, 0.9046], ["Zr", 0.3657, 0.8575, 0.941], ["O", 0.3043, 0.9625, 0.9117], ["Zr", 0.1753, 0.5248, 0.9324], ["O", 0.413, 0.6824, 0.836], ["O", 0.8202, 0.4228, 0.7447], ["O", 0.3311, 0.4977, 0.917], ["O", 0.1638, 0.8176, 0.6361], ["O", 0.2273, 0.3619, 0.6834], ["Zr", 0.6838, 0.4598, 0.8811], ["Y", 0.453, 0.6359, 0.8822], ["Y", 0.8291, 0.9814, 0.6583], ["O", 0.8131, 0.6313, 0.857], ["O", 0.0851, 0.4752, 0.8584], ["O", 0.4855, 0.8541, 0.9056], ["O", 0.7603, 0.9178, 0.8101], ["O", 0.2256, 0.6858, 0.9065], ["O", 0.9525, 0.1741, 0.7765], ["Zr", 0.8126, 0.3488, 0.9379], ["O", 0.4432, 0.8541, 0.7627], ["O", 0.6553, 0.8189, 0.6323], ["Zr", 0.7627, 0.8154, 0.7271], ["O", 0.293, 0.0547, 0.7517], ["Zr", 0.6414, 0.2262, 0.8294], ["Zr", 0.6624, 0.0209, 0.8892], ["Zr", 0.3593, 0.343, 0.9382], ["O", 0.1357, 0.7599, 0.8524], ["O", 0.1503, 0.3126, 0.6306], ["O", 0.0041, 0.0297, 0.9602], ["O", 0.4849, 0.3383, 0.7417]]}, "definitions": "The barrier for holes is the channel's valence edge less the insulator's, and that for electrons is the insulator's conduction edge less the channel's. By our own rule, the glass's valence edge passes over one filled level for every 20 anions, which in oxides usually puts it 0.2 to 0.7 eV under the highest, and with nitrogen can put it further. Its conduction edge passes over up to as many empty levels that are spread over fewer than ten atoms.", "run_times": ["r²SCAN and HSE06 on the channel's crystal (4 atoms): 11 s on 16 vCPUs (Intel Xeon).", "melt, quench and vibrations of the glass with PET-MAD, 6 runs (97 atoms): 1,928 to 1,986 s each on 4 vCPUs (AMD EPYC).", "r²SCAN relaxation of the glass in the DFT code, 6 runs (97 atoms): 87 to 364 s each on 16 vCPUs (AMD EPYC, Intel Xeon).", "levels of the glass in the DFT code, once with HSE06 and twice with dielectric-dependent PBE0, 6 runs (97 atoms): 186 to 723 s each on 16 vCPUs (AMD EPYC, Intel Xeon).", "melt and quench of the insulator on the channel with PET-MAD, 10 runs (291 atoms): 1,089 to 2,167 s each on 16 vCPUs (AMD EPYC).", "r²SCAN relaxation of the stack in the DFT code, 10 runs (381 atoms): 472 to 1,121 s each on 16 vCPUs (Intel Xeon)."]}